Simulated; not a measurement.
{"formula": "CaFeO2", "space_group": "P-42_1m", "property": "relaxed structure and formation energy", "method": {"name": "r²SCAN+U (U = 2.5 eV on Fe)", "program": "dft", "known_error": "On oxides and halides with a U in our tests, it missed measured formation enthalpies by 0.03 eV per atom and volumes by 1% on average. Its competing phases and elements may have used any of our builds. Put on one zero, their energies agreed within 0.13 meV per atom in nine of ten, but about one magnetic run in fifty ended in another state."}, "notes": ["A learned potential took the relaxation's first steps, and DFT finished it. No distortion of lower symmetry was looked for, except any that an order of spins or orbitals brings, so the crystal may be unstable against one.", "The hull is built from a list of measured and predicted phases of these elements, in the same method. Most of those were relaxed by a learned potential and then loosely by DFT, which in a few left the potential's cell as it was.", "The energies of the metals with a U, and of O₂, F₂ and Cl₂, each have a shift that is fitted to measured formation enthalpies.", "The formation energy is relative to fcc Ca, Fe's fitted energy and O₂'s fitted energy.", "Its gap is called direct or indirect in the zone of the magnetic cell, which is twice as large as the crystal's primitive cell and folds its bands.", "In our tests on oxides, the gap in r²SCAN with a U missed measured ones by 0.5 eV on average, and was about as often too wide as too narrow.", "r²SCAN+U can choose the wrong magnetic order, or give one to a crystal that really has none."], "caution": "Some of these results are doubtful; see the notes after them.", "structure": {"cell": {"a": 5.507, "c": 3.379}, "sites": [["Ca", "2c", 0, 0.5, 0.4164], ["Fe", "2a", 0, 0, 0], ["O", "4e", 0.222, 0.722, 0.8883]], "relaxed_in": "r²SCAN+U (U = 2.5 eV on Fe)", "before_relaxation": {"source": "a calculated one from the Materials Project", "space_group": "P-42_1m", "cell": {"a": 5.564, "c": 3.452}, "sites": [["Ca", "2c", 0, 0.5, 0.4019], ["Fe", "2a", 0, 0, 0], ["O", "4e", 0.2185, 0.7185, 0.8636]]}}, "values": {"formation_energy_eV_per_atom": -2.353, "energy_above_hull_meV_per_atom": 35, "band_gap_eV": 2.28, "gap_is_direct": false, "least_direct_gap_eV": 2.38, "density_g_per_cm3": 4.15, "volume_Å3_per_atom": 12.81, "magnetic_order": "antiferromagnetic", "kind_of_order_is_decided_in_this_method": true, "net_moment_μB_per_formula_unit": 0.0, "dimensions_of_bonding": 3, "is_polar": false, "nearest_neighbours_Å": {"Fe–O": 2.0, "Ca–O": 2.35}, "neighbours": {"Ca": "6 O (2 at 2.35, 2 at 2.40 and 2 at 2.48 Å) [2 more O at 3.19 Å]", "Fe": "4 O at 2.00 Å [FeO₄, with angles of 92 and 158°]", "O": "2 Fe at 2.00 Å (155° apart) and 3 Ca (1 at 2.35, 1 at 2.40 and 1 at 2.48 Å)"}, "shortest_distances_of_other_pairs_Å": {"Ca–Fe": 3.09, "Ca–Ca": 3.38, "Fe–Fe": 3.38}, "lowest_mixture_of_other_formulas": [{"formula": "Ca2Fe2O5", "space_group": "Pnma", "share_of_atoms": 0.75, "formation_energy_eV_per_atom": -2.452, "structure_is_from": "the Materials Project"}, {"formula": "CaO", "space_group": "Fm-3m", "share_of_atoms": 0.167, "formation_energy_eV_per_atom": -3.293, "structure_is_from": "the Materials Project"}, {"formula": "Fe", "share_of_atoms": 0.083}], "energy_above_that_mixture_meV_per_atom": 35}, "measured": ["The measured magnetic order is antiferromagnetic, in a G-type pattern (quoted by Hung et al., Scientific Reports, 2020).", "The measured Néel temperature is 420 K (quoted by Hung et al., Scientific Reports, 2020).", "A real order can be non-collinear, or repeat over a longer distance than any of the few arrangements that are calculated.", "Measured on CaFeO2 (P4/mmm): volume 12.69 Å³/atom (diffraction)."], "notes_on_the_results": {"notes": ["Through its 6 O, Ca shares edges with 2 Ca and 4 Fe, and corners with 8 Ca (Ca–O–Ca 112 to 160°) and 4 Fe. Through its 4 O, Fe shares edges with 4 Ca, and corners with 4 Ca and 4 Fe (Fe–O–Fe 155°).", "Another structure of this formula, one from the Materials Project in space group P4/mmm, lies 12 meV per atom above the crystal.", "The relaxed crystal is itself among the listed phases, one from the Materials Project, and the Materials Project or the COD lists a sample in its space group.", "The lowest calculated mixture of competing phases rests on the fitted energy of Fe, with which that metal's compounds are usually off by 0.1 eV for each of its atoms, and seldom by over 0.3. Alloys and other metal-rich compounds of Fe are left out in r²SCAN+U, and one of them might lower the mixture.", "Occupations of the d shells' natural orbitals, out of 1 for each spin, with U = 2.5 eV on Fe: Fe, majority 1.00 × 3, 0.98, 0.97 and minority 0.89, 0.20, 0.08, 0.06 × 2.", "The electrons with a U may settle in several states, and this is the lowest that a search found in this cell."]}, "run_times": {"relaxation_and_ground_state": ["r²SCAN+U single point, 22 runs: from 6 s (8 atoms, 80 k-points, light settings) to 36 s (16 atoms, 192 k-points, spin-polarised) on 4 vCPUs (AMD EPYC), summing to 4.7 min.", "r²SCAN+U search for the lowest filling of the orbitals, 2 runs (spin-polarised, light settings): 8 s (16 atoms, 3×3×3 k-mesh) and 14 s (8 atoms, 45 k-points) on 4 vCPUs (AMD EPYC).", "r²SCAN+U relaxation (8 atoms, 80 k-points, spin-polarised, 6 steps): 17 s on 4 vCPUs (AMD EPYC).", "r²SCAN+U relaxation (16 atoms, 48 k-points, spin-polarised, 7 steps): 13 s on 16 vCPUs (AMD EPYC).", "r²SCAN+U single point with band energies, 2 runs (16 atoms, 192 k-points, spin-polarised): 15 s (bands at 39 k-points) and 15 s (bands at 10 k-points) on 16 vCPUs (AMD EPYC).", "Together these used 33 vCPU-minutes."]}}